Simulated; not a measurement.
{"formula": "Ge3N4", "space_group": "Fd-3m", "property": "refractive index and optical absorption", "method": {"name": "r²SCAN by independent particles, moved to HSE06's gap, without excitons, local fields, phonons or spin–orbit coupling", "program": "dft", "known_error": "In our tests on 54 crystals with direct gaps over 1.2 eV, it missed the refractive index measured below the gap by 3% on average, while Abbe numbers were about a quarter too high, and absorption near the edge was often only half the measured."}, "notes": ["The onsets share the error of HSE06's gap. In our tests on 150 semiconductors to which it gave 1 to 4 eV, HSE06 missed the measured gap by 0.3 eV on average, and was up to about 1 eV too narrow in ionic ones.", "The remaining notes are on the crystal's structure and ground state.", "The gap in r²SCAN is typically 20 to 30% too narrow, by our tests."], "caution": "The crystal's structure or ground state is in some doubt; see the notes after the results.", "values": {"refractive_index_at_long_wavelengths": 2.4, "electronic_permittivity": 5.78, "refractive_index_at_589_nm": 2.47, "abbe_number": 31, "onset_of_direct_absorption_at_1_per_μm_eV": 3.95, "onset_above_band_gap_eV": 0.51, "onset_of_direct_absorption_at_10_per_μm_eV": 4.85, "direct_absorption_at_589_nm_per_μm": 0, "efficiency_of_an_ideal_solar_cell_0.5_μm_thick_by_direct_absorption_percent": 0.2}, "measured": ["Measured: refractive index 2.4 (Brillouin scattering combined with laser ultrasonics)."], "structure": {"origin_choice": 2, "cell": {"a": 8.215}, "sites": [["Ge", "8a", 0.125, 0.125, 0.125], ["Ge", "16d", 0.5, 0.5, 0.5], ["N", "32e", 0.2581, 0.2581, 0.2581]], "relaxed_in": "r²SCAN", "starting_structure": "a calculated one from the Materials Project"}, "ground_state": {"method": "r²SCAN", "program": "dft", "energy_above_hull_meV_per_atom": 108, "magnetic_order": "none"}, "notes_on_the_results": {"notes": ["Every transition is moved up by 0.78 eV, which makes the least direct gap 3.49 eV, as in HSE06. The band gap in HSE06 is 3.44 eV, and without phonons nothing is absorbed between the two.", "The transition across r²SCAN's least direct gap, at Γ, is forbidden or nearly so: its Kane energy 2|p|²/m is under 0.01 eV. The first transition at that point whose mean Kane energy is 1 eV or more lies 0.53 eV higher.", "Direct absorption that is under 1 per μm, but can still matter in a thick piece, begins at the least direct gap of 3.49 eV.", "Up to 10 eV, the mean ε₂, smoothed, has a peak of 10 at 8.8 eV.", "The remaining notes are on the crystal's structure and ground state.", "The crystal lies 108 meV per atom above another structure of this formula, one from the Materials Project in space group P31c."]}, "run_times": {"this_property": ["HSE06 single point with band energies (14 atoms, 4×4×4 k-mesh, bands at 1 k-point): 11 s on 16 vCPUs (AMD EPYC).", "r²SCAN single point with independent-particle optics, 2 runs (14 atoms, 5×5×5 k-mesh): 3 s (1 k-point for the optics, 21 empty bands) and 29 s (35 empty bands) on 4 vCPUs (AMD EPYC).", "Together these used 5.1 vCPU-minutes."]}}